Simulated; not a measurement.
{"formula": "ThMoTe2O9", "space_group": "C2/c", "property": "Bader charges", "method": {"name": "r²SCAN, with Bader's analysis of the density", "program": "our DFT code", "known_error": "In our tests on over 100 crystals, our DFT code's and VASP's mean charges of an element differed by 0.01 e in the median, and by about 0.3 e at most, in perchlorates, where our DFT code's match a calculation with all the electrons."}, "notes": ["Sites are numbered by element in the order of the structure's list, and are given only where an element's atoms differ by 0.05 e or more.", "A Bader charge is not an oxidation state: in a salt it's usually smaller, and in an alloy it also counts how the atoms share the space.", "Our own script averages the atoms' charges, and gives any maximum of the density on a bond between two like atoms of a non-metal or metalloid to those atoms.", "The values leave out spin–orbit coupling.", "The remaining notes are on the crystal's structure and ground state.", "In a wide-gap oxide of Ti, V, Nb, Ta, Mo or W, the gap in r²SCAN is typically 0 to 15% below the measured edge of absorption, by our tests."], "values": {"mean_charges_e": {"Th": 2.92, "Mo": 2.74, "Te": 2.45, "O": -1.17}, "charges_of_unlike_sites_e": {"O1": -1.02, "O2": -1.13, "O3": -1.09, "O4": -1.03, "O5": -1.26, "O6": -1.26, "O7": -1.26, "O8": -1.24, "O9": -1.26}, "mean_basin_volumes_Å3": {"Th": 17.2, "Mo": 10.7, "Te": 17.6, "O": 14.7}}, "structure": {"cell": {"a": 21.486, "b": 7.094, "c": 10.95, "beta": 110.68}, "sites": [["Th", "8f", 0.1528, 0.1541, 0.4766], ["Mo", "8f", 0.0402, 0.2223, 0.095], ["Te", "8f", 0.1091, 0.3345, 0.7824], ["Te", "8f", 0.2375, 0.4245, 0.1668], ["O", "8f", 0.036, 0.4588, 0.1384], ["O", "8f", 0.044, 0.1534, 0.4956], ["O", "8f", 0.0772, 0.1035, 0.2467], ["O", "8f", 0.0916, 0.202, 0.0015], ["O", "8f", 0.1408, 0.4551, 0.3858], ["O", "8f", 0.1556, 0.3704, 0.6651], ["O", "8f", 0.1829, 0.1597, 0.8828], ["O", "8f", 0.2121, 0.0001, 0.1645], ["O", "8f", 0.2452, 0.1496, 0.4061]], "relaxed_in": "r²SCAN", "starting_structure": "a measured one from the Crystallography Open Database"}, "ground_state": {"method": "r²SCAN", "program": "our DFT code", "energy_above_hull_meV_per_atom": 0, "magnetic_order": "none"}, "run_times": {"this_property": ["Our DFT code, r²SCAN single point with Bader charges (52 atoms, 72 k-points): 68 s on 16 vCPUs (Intel Xeon)."]}}